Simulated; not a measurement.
{"formula": "Hf2Co2Al", "space_group": "Cmmm", "property": "Bader charges", "method": {"name": "r²SCAN, with Bader's analysis of the density", "program": "our DFT code", "known_error": "In our tests on over 100 crystals, our DFT code's and VASP's mean charges of an element differed by 0.01 e in the median, and by about 0.3 e at most, in perchlorates, where our DFT code's match a calculation with all the electrons."}, "notes": ["A Bader charge is not an oxidation state: in a salt it's usually smaller, and in an alloy it also counts how the atoms share the space.", "Our own script averages the atoms' charges, and gives any maximum of the density on a bond between two like atoms of a non-metal or metalloid to those atoms.", "Electrons between the atoms, as in an electride, count as an atom's unless the density has a maximum there.", "The values leave out spin–orbit coupling.", "The remaining notes are on the crystal's structure and ground state.", "r²SCAN puts the magnetic metals Cr, Fe and Co too low in energy beside many of their compounds, so one that has been made can seem unstable, most of all where that element is among its competing phases.", "r²SCAN can give a metal moments that are too large, or that the real one lacks, and can choose the wrong order."], "values": {"mean_charges_e": {"Hf": 1.37, "Co": -1.75, "Al": 0.76}, "mean_basin_volumes_Å3": {"Hf": 14.9, "Co": 18.3, "Al": 14.5}}, "structure": {"cell": {"a": 4.021, "b": 12.888, "c": 3.121}, "sites": [["Hf", "4i", 0, 0.144, 0], ["Co", "4j", 0, 0.3147, 0.5], ["Al", "2c", 0.5, 0, 0.5]], "relaxed_in": "r²SCAN", "starting_structure": "a guess, made by putting other elements into a structure that a learned potential had relaxed, and scaling its cell"}, "ground_state": {"method": "r²SCAN", "program": "our DFT code", "energy_above_hull_meV_per_atom": 153, "magnetic_order": "antiferromagnetic"}, "notes_on_the_results": {"notes": ["The remaining notes are on the crystal's structure and ground state.", "Another structure of this formula, one from Alexandria in space group Immm, lies 70 meV per atom below the crystal."]}, "run_times": {"this_property": ["Our DFT code, r²SCAN single point with Bader charges (10 atoms, 576 k-points, spin-polarised): 48 s on 16 vCPUs (Intel Xeon)."]}}